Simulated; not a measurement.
{"formula": "YZrGa", "space_group": "I4/mmm", "property": "relaxed structure and formation energy", "method": {"name": "r²SCAN", "program": "dft", "known_error": "On alloys and other crystals with few anions or none in our tests, it missed measured formation enthalpies by 0.05 eV per atom and volumes by 1.5% on average. Its competing phases and elements may have used any of our builds. Put on one zero, their energies agreed within 0.13 meV per atom in nine of ten, but about one magnetic run in fifty ended in another state."}, "notes": ["A learned potential took the relaxation's first steps, and DFT finished it. No distortion of lower symmetry was looked for, except any that an order of spins or orbitals brings, so the crystal may be unstable against one.", "The hull is built from a list of measured and predicted phases of these elements, in the same method. Most of those were relaxed by a learned potential and then loosely by DFT, which in a few left the potential's cell as it was.", "In our tests the cohesive energies of 22 transition metals missed by 0.4 eV per atom on average, and a compound carries its elements' errors in proportion.", "The states at the Fermi level are averaged over about 0.1 eV.", "The formation energy is relative to hcp Y (ferromagnetic in r²SCAN, unlike the real metal; the moments lower that metal by about 40 meV per Y atom), ω-Zr (lower in r²SCAN than its usual form) and α-Ga.", "Our list of phases has no other structure of this formula, so none was compared."], "caution": "Some of these results are doubtful; see the notes after them.", "values": {"formation_energy_eV_per_atom": -0.523, "energy_above_hull_meV_per_atom": 17, "cohesive_energy_eV_per_atom": 4.74, "band_gap_eV": 0.0, "states_at_fermi_level_per_eV_per_atom": 0.81, "unenhanced_sommerfeld_coefficient_mJ_per_K2_per_mol_of_atoms": 1.9, "density_g_per_cm3": 5.82, "volume_Å3_per_atom": 23.75, "magnetic_order": "ferrimagnetic", "kind_of_order_is_decided_in_this_method": false, "net_moment_μB_per_formula_unit": 0.0, "dimensions_of_bonding": 3, "is_polar": false, "nearest_neighbours_Å": {"Zr–Ga": 2.94, "Y–Ga": 3.09}, "neighbours": {"Y": "5 Ga (4 at 3.09 and 1 at 3.10 Å), 4 Zr at 3.53 Å and 4 Y at 3.78 Å", "Zr": "4 Ga at 2.94 Å, 4 Zr at 2.99 Å and 4 Y at 3.53 Å [distorted cuboctahedron]", "Ga": "4 Zr at 2.94 Å and 5 Y (4 at 3.09 and 1 at 3.10 Å)"}, "lowest_mixture_of_other_formulas": [{"formula": "Y3Ga2", "space_group": "I4/mcm", "share_of_atoms": 0.556, "formation_energy_eV_per_atom": -0.653, "structure_is_from": "the Materials Project"}, {"formula": "Zr2Ga", "space_group": "I4/mcm", "share_of_atoms": 0.333, "formation_energy_eV_per_atom": -0.53, "structure_is_from": "the Materials Project"}, {"formula": "Zr", "share_of_atoms": 0.111}], "energy_above_that_mixture_meV_per_atom": 17}, "structure": {"cell": {"a": 4.231, "c": 15.926}, "sites": [["Y", "4e", 0, 0, 0.1773], ["Zr", "4c", 0, 0.5, 0], ["Ga", "4e", 0, 0, 0.3721]], "relaxed_in": "r²SCAN", "before_relaxation": {"source": "a calculated one from the Alexandria database", "space_group": "I4/mmm", "cell": {"a": 4.237, "c": 15.985}, "sites": [["Y", "4e", 0, 0, 0.1772], ["Zr", "4c", 0, 0.5, 0], ["Ga", "4e", 0, 0, 0.3712]]}}, "notes_on_the_results": {"notes": ["The relaxed crystal is itself among the listed phases, one from Alexandria.", "The magnetic order is undecided, since the lowest states are too close to rank with confidence. DFT often gives a metal weak moments that the real one lacks, so this one's may not be real."]}, "run_times": {"relaxation_and_ground_state": ["The learned potential PET-MAD, first guess at the structure, which DFT may not use (6 atoms): 11 s on 4 vCPUs (Intel Xeon).", "r²SCAN single point (6 atoms, 64 k-points, spin-polarised): 6 s on 4 vCPUs (Intel Xeon 6975P-C).", "r²SCAN relaxation, 2 runs (6 atoms, spin-polarised): 61 s (243 k-points, 5 steps) and 72 s (576 k-points, 4 steps) on 4 vCPUs (Intel Xeon).", "r²SCAN single point, 11 runs: from 6 s (6 atoms, 400 k-points, light settings) to 1.7 min (12 atoms, 196 k-points, spin-polarised, light settings) on 4 vCPUs (AMD EPYC), summing to 8.4 min.", "r²SCAN single point, 3 runs (12 atoms, spin-polarised, light settings): from 15 s to 47 s (both of those: 200 k-points) on 16 vCPUs (AMD EPYC), summing to 1.7 min.", "r²SCAN single point (6 atoms, 576 k-points, spin-polarised): 6.9 min on 4 vCPUs (Intel Xeon 6975P-C).", "r²SCAN relaxation (6 atoms, 576 k-points, 4 steps): 7 s on 16 vCPUs (AMD EPYC).", "r²SCAN single point with band energies (6 atoms, 576 k-points, bands at 172 k-points, spin-polarised): 45 s on 4 vCPUs (AMD EPYC 9R45).", "Together these used 1.7 vCPU-hours."]}}